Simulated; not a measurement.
{"formula": "Ca4YS5", "space_group": "I4/mmm", "property": "plasma frequency and Fermi velocity", "method": {"name": "r²SCAN", "program": "The DFT code and BoltzTraP2 26.3.1", "known_error": "In our tests on 28 metals, its plasma frequencies missed the measured ones by 13% in the median and were mostly too high, most of all in the magnets Fe and FeSn, at 1.7 and 2.6 times the measured."}, "notes": ["BoltzTraP2 interpolated the bands from 245 irreducible k-points. The sums over the Fermi surface are at 300 K, without spin–orbit coupling. The plasma frequency is Drude's, unscreened. All electrons are taken to have one mean free path λ, which isn't calculated. Correlations that make electrons heavier are left out."], "structure": {"cell": {"a": 3.989, "c": 28.32}, "sites": [["Ca", "4e", 0, 0, 0.1997], ["Ca", "4e", 0, 0, 0.4003], ["Y", "2a", 0, 0, 0], ["S", "2b", 0, 0, 0.5], ["S", "4e", 0, 0, 0.0981], ["S", "4e", 0, 0, 0.3004]], "relaxed_in": "r²SCAN", "starting_structure": "a calculated one from the Alexandria database"}, "values": {"plasma_frequency_eV": 2.73, "rms_fermi_velocity_1e5_m_per_s": 6.48, "resistivity_times_mean_free_path_1e-16_ohm_m2": 45.7, "lowest_plasma_frequency_eV": 0.9, "highest_plasma_frequency_eV": 3.28, "resistivity_times_mean_free_path_along_best_axis_1e-16_ohm_m2": 32.1, "resistivity_times_mean_free_path_along_worst_axis_1e-16_ohm_m2": 293}, "ground_state": {"method": "r²SCAN", "program": "dft", "energy_above_hull_meV_per_atom": 10, "magnetic_order": "none"}, "notes_on_the_results": {"notes": ["The plasma frequency is 3.28 eV in the ab plane and 0.90 along c, with a root mean square of 2.73. On their own k-mesh, these sums have 0.15 states per eV and atom at the Fermi level.", "The resistivity times λ is 32.1 × 10⁻¹⁶ Ω m² in the ab plane and 293 along c, with a harmonic mean of 45.7."]}, "run_times": {"this_property": ["r²SCAN single point with band energies (10 atoms, 200 k-points, bands at 45 k-points): 17 s on 4 vCPUs (AMD EPYC).", "r²SCAN single point with band energies, 4 runs (10 atoms, 200 k-points): from 7 s (bands at 245 k-points) to 12 s (bands at 320 k-points) on 16 vCPUs (AMD EPYC), summing to 41 s.", "BoltzTraP2, band interpolation and Boltzmann transport, 3 runs (10 atoms, 3 bands): from 2 s (45 irreducible k-points) to 4 s (245 irreducible k-points) on 4 vCPUs (Intel Xeon), summing to 9 s.", "Together these used 13 vCPU-minutes."]}}